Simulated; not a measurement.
{"formula": "CsNaTc2O8", "space_group": "R-3m", "property": "refractive index and optical absorption", "method": {"name": "r²SCAN by independent particles, moved to HSE06's gap, without excitons, local fields, phonons or spin–orbit coupling", "program": "dft", "known_error": "In our tests on 54 crystals with direct gaps over 1.2 eV, it missed the refractive index measured below the gap by 3% on average, while Abbe numbers were about a quarter too high, and absorption near the edge was often only half the measured."}, "notes": ["The onsets share the error of HSE06's gap. In our tests on 35 oxides of early transition metals to which it gave over 4 eV, HSE06's gap was always wider than the measured one, mostly an edge of absorption, by 1.0 eV on average.", "Coordinates of k are in the reciprocal axes of the conventional cell.", "The remaining notes are on the crystal's structure and ground state.", "The gap in r²SCAN is typically 20 to 30% too narrow, by our tests."], "values": {"refractive_index_at_long_wavelengths": 1.9, "electronic_permittivity": 3.62, "refractive_index_at_589_nm": 1.96, "refractive_index_at_589_nm_by_polarisation": {"across c": 1.96, "along c": 1.95}, "birefringence_at_long_wavelengths": 0.005, "birefringence_at_589_nm": 0.006, "abbe_number": 23, "onset_of_direct_absorption_at_1_per_μm_eV": 5.0, "onset_above_band_gap_eV": 0.03, "onset_of_direct_absorption_at_10_per_μm_eV": 5.03, "direct_absorption_at_589_nm_per_μm": 0, "efficiency_of_an_ideal_solar_cell_0.5_μm_thick_by_direct_absorption_percent": 0.0}, "structure": {"cell": {"a": 5.918, "c": 20.998}, "sites": [["Cs", "3a", 0, 0, 0], ["Na", "3b", 0, 0, 0.5], ["Tc", "6c", 0, 0, 0.2245], ["O", "6c", 0, 0, 0.1431], ["O", "18h", 0.1583, 0.8417, 0.2511]], "relaxed_in": "r²SCAN", "starting_structure": "a calculated one from the Alexandria database"}, "ground_state": {"method": "r²SCAN", "program": "dft", "energy_above_hull_meV_per_atom": 21, "magnetic_order": "none"}, "notes_on_the_results": {"notes": ["Every transition is moved up by 1.05 eV, which makes the least direct gap 5.00 eV, as in HSE06. The band gap in HSE06 is 4.96 eV, and without phonons nothing is absorbed between the two.", "The transition across r²SCAN's least direct gap, at the zone-boundary point k = (0, 0, 1.5), is allowed: its Kane energy 2|p|²/m is 1.48 eV, as a mean over polarisations (1.7 across c and 1.1 along c). Several states lie at each end, and the Kane energy is summed over those at one end.", "Up to 12 eV, the mean ε₂, smoothed by 0.1 eV, has peaks of 8.6 at 5.5 eV, 5.8 at 7.8 eV, 7.5 at 9.1 eV and 4.1 at 11.3 eV."]}, "run_times": {"this_property": ["HSE06 single point with band energies (12 atoms, 25 k-points, bands at 3 k-points): 17 s on 16 vCPUs (Intel Xeon).", "r²SCAN single point with independent-particle optics (12 atoms, 108 k-points, 101 bands, k·p interpolation between the k-points): 55 s on 4 vCPUs (Intel Xeon).", "r²SCAN single point with independent-particle optics (12 atoms, 108 k-points, 1 k-point for the optics, 34 empty bands): 20 s on 4 vCPUs (Intel Xeon).", "Together these used 9.5 vCPU-minutes."]}}